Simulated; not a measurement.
{"formula": "Mg2P2Se6", "space_group": "R-3", "property": "point defect", "of": {"defect": "O on Se's site"}, "method": {"name": "r²SCAN+rVV10 supercell at one k-point, searched from several starting structures in PBEsol, corrected for its size, and set against HSE06's band edges", "program": "VASP 6.6.1, with our DFT code for the band edges and the permittivity, and pydefect 0.10.1 for the correction", "known_error": "This sort of defect wasn't checked systematically, but donors' levels deeper than 0.1 eV were 0.4 eV from measured ones on average, and anion vacancies' 0.6 eV; formation energies were 0.5 eV off for Schottky and Frenkel pairs, nearly all in halides, and a like calculation of neutral oxygen vacancies was 0.8 eV off."}, "notes": ["Charges from +2 to −2 were calculated, in a supercell of 50 atoms whose images lie 10.0 Å apart. There, at one mean-value k-point, away from Γ, VASP relaxed 13 defect structures with PBEsol, and then, with r²SCAN+rVV10, the best at each charge that the defect held. A relaxation stops, often at its first step in the second functional, once it is predicted to gain under 4 meV more in the first or 8 meV in the second, and that gain is counted. One that runs out of steps may have up to 50 meV left. The size correction (after Kumagai and Oba) uses a static permittivity of 5.0 to 10.5 by axis.", "O₂ is taken as no richer than at 1000 K and 1 bar, and all else is at 0 K.", "An electron that might trap itself beside it wasn't sought. Only the nearest neighbours are listed, so longer bonds may be left out. HSE06 often makes so wide a gap too narrow, by a few tenths of an eV or, in the widest, by over 2 eV, so levels may lie further from one edge or both than is given, and one just inside the true gap may be missed. The edges' error also passes into the formation energies of charged states, and of those with a shallow or localised carrier.", "The remaining notes are on the crystal's structure and ground state.", "The gap in r²SCAN+rVV10 is typically 20 to 30% too narrow, by our tests."], "caution": "Some of these results are doubtful; see the notes after them.", "structure": {"cell": {"a": 6.394, "c": 20.234}, "sites": [["Mg", "6c", 0, 0, 0.1678], ["P", "6c", 0, 0, 0.4451], ["Se", "18f", 0.0016, 0.3384, 0.2514]], "relaxed_in": "r²SCAN+rVV10", "starting_structure": "a measured one from the Crystallography Open Database"}, "values": {"host_band_gap_eV": 3.01, "stable_charges": [0], "further_charges_may_be_stable": true, "transition_levels": [], "formation_energy_with_fermi_level_at_valence_band_top_eV": {"0": 1.01}, "formation_energy_with_fermi_level_in_mid_gap_eV": 1.01, "growth_for_these_energies": {"favours_the_defect": "most", "chemical_potentials_from_elements_at_0_K_eV": {"O": -3.53, "Se": -0.17}, "in_equilibrium_with": ["elemental P", "solid Mg₂P₂O₇ from the Materials Project", "solid Mg₃(PO₄)₂ from the Materials Project"]}}, "ground_state": {"method": "r²SCAN+rVV10", "program": "our DFT code", "energy_above_hull_meV_per_atom": 0, "magnetic_order": "none"}, "notes_on_the_results": {"notes": ["Aligned by the mean electrostatic potential, HSE06's valence-band top lies 0.33 eV below r²SCAN+rVV10's, and its conduction-band bottom 0.24 eV above r²SCAN+rVV10's, whose gap is 2.44 eV with the supercell's settings. Unless it is said below, a deep level stays put while those edges move, so its depth changes by that edge's shift.", "At a charge of 0, it has 1 P at 1.58 Å, where Se had 1 P at 2.19 Å, and lies 0.8 Å off the site. At a charge of −1, with one unpaired electron and 88% of the atoms' spin on three Se and one P, it has 1 P at 1.58 Å, where Se had 1 P at 2.19 Å, and lies 0.9 Å off the site. At a charge of −2, it has 1 P at 1.69 Å and 1 Mg at 2.01 Å, where Se had 1 P at 2.19 Å, and lies 0.9 Å off the site, and one P atom has moved 0.8 Å towards the defect's site.", "The following capture's numbers are only for information, and aren't settled, since the energy of one of its two charges isn't. At a charge of −1 the defect can capture a hole from the valence-band top, which frees 2.55 eV. The atoms then move, by 5.4 amu^½ Å in mass-weighted distance, and give 0.83 eV to phonons, so the emission peaks at 1.72 eV. Of that relaxation, 0.03 eV is the correction for the cell's size, mostly for the ions' polarisation beyond it. The motion and its forces are only those within the cell. By the forces that set off that motion, the phonons' mean energy is 23 meV, and so the Huang–Rhys factor is 35. That makes the band 0.33 eV wide at half its height in the cold, and 0.50 eV at 300 K. The two states' parabolas cross 0.89 eV up, which is the classical barrier to capture without light. Any error in HSE06's gap passes into these energies.", "At a charge of −1, but for the move of the conduction-band bottom to HSE06's, electrons are bound hardly more deeply than in the perfect crystal, if at all, and may lie on the host. So that charge isn't counted. Whether a charge more negative than 0 is stable isn't known, since that turns on an energy that this method can't give.", "These numbers aren't settled, and are only for information. With the Fermi level at the valence-band top, the formation energy came out at 3.57 eV at a charge of −1 and 6.35 eV at −2. Counted from the valence-band top, the runs put the level (0/−1) at 2.55 eV and the level (−1/−2) at 2.78 eV."]}, "run_times": {"this_property": ["Our DFT code, r²SCAN single point, 2 runs (10 atoms): 6 s (50 k-points) and 24 s (196 k-points) on 4 vCPUs (Intel Xeon).", "Our DFT code, r²SCAN single point with band energies, 4 runs (10 atoms): from 7 s (50 k-points, bands at 45 k-points) to 22 s (50 k-points, bands at 65 k-points) on 4 vCPUs, summing to 48 s.", "Our DFT code, HSE06 single point with band energies (10 atoms, 50 k-points, bands at 4 k-points): 74 s on 16 vCPUs (AMD EPYC).", "Our DFT code, r²SCAN DFPT Γ-point phonons, permittivity and Born charges with their ground state (10 atoms, 81 k-points, further k-points of its own for the field's response): 52 s on 16 vCPUs (AMD EPYC).", "pydefect, finite-size charge corrections, 15 runs: 2 to 3 s each on 4 vCPUs, summing to 31 s.", "Its runs, timed or not, include those on the perfect crystal, and any on an element, but not those behind its hull of competing phases."]}}